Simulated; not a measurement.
{"formula": "Pt8Te", "space_group": "I4/mmm", "property": "plasma frequency and Fermi velocity", "method": {"name": "r²SCAN", "program": "The DFT code and BoltzTraP2 26.3.1", "known_error": "In our tests on 28 metals, its plasma frequencies missed the measured ones by 13% in the median and were mostly too high, most of all in the magnets Fe and FeSn, at 1.7 and 2.6 times the measured."}, "notes": ["BoltzTraP2 interpolated the bands from 938 irreducible k-points. The sums over the Fermi surface are at 300 K, without spin–orbit coupling. The plasma frequency is Drude's, unscreened. All electrons are taken to have one mean free path λ, which isn't calculated. Correlations that make electrons heavier are left out."], "structure": {"cell": {"a": 8.505, "c": 3.976}, "sites": [["Pt", "8h", 0.3316, 0.3316, 0], ["Pt", "8i", 0.3349, 0, 0], ["Te", "2a", 0, 0, 0]], "relaxed_in": "r²SCAN", "starting_structure": "a calculated one from the Alexandria database"}, "values": {"plasma_frequency_eV": 4.56, "rms_fermi_velocity_1e5_m_per_s": 3.69, "resistivity_times_mean_free_path_1e-16_ohm_m2": 9.66, "lowest_plasma_frequency_eV": 4.36, "highest_plasma_frequency_eV": 4.94, "resistivity_times_mean_free_path_along_best_axis_1e-16_ohm_m2": 8.34, "resistivity_times_mean_free_path_along_worst_axis_1e-16_ohm_m2": 10.5}, "ground_state": {"method": "r²SCAN", "program": "dft", "energy_above_hull_meV_per_atom": 118, "magnetic_order": "none"}, "notes_on_the_results": {"notes": ["The plasma frequency is 4.36 eV in the ab plane and 4.94 along c, with a root mean square of 4.56. On their own k-mesh, these sums have 0.94 states per eV and atom at the Fermi level.", "The resistivity times λ is 10.5 × 10⁻¹⁶ Ω m² in the ab plane and 8.34 along c, with a harmonic mean of 9.66."]}, "run_times": {"this_property": ["r²SCAN single point with band energies (9 atoms, 320 k-points, bands at 78 k-points): 17 s on 4 vCPUs (AMD EPYC).", "r²SCAN single point with band energies, 6 runs (9 atoms, 320 k-points): from 11 s (bands at 150 k-points) to 19 s (bands at 938 k-points) on 16 vCPUs (AMD EPYC), summing to 88 s.", "BoltzTraP2, band interpolation and Boltzmann transport, 4 runs (9 atoms, 7 bands): from 5 s (78 irreducible k-points) to 12 s (938 irreducible k-points) on 4 vCPUs (AMD EPYC), summing to 29 s.", "Together these used 27 vCPU-minutes."]}}